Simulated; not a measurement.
{"formula": "Ba2Fe2OS2F2", "space_group": "I4/mmm", "property": "relaxed structure and formation energy", "method": {"name": "r²SCAN", "program": "dft", "known_error": "On oxides and halides in our tests, it missed measured formation enthalpies by 0.07 eV per atom and volumes by 1% on average. Its competing phases and elements may have used any of our builds. Put on one zero, their energies agreed within 0.13 meV per atom in nine of ten, but about one magnetic run in fifty ended in another state."}, "notes": ["A learned potential took the relaxation's first steps, and DFT finished it. No distortion of lower symmetry was looked for, except any that an order of spins or orbitals brings, so the crystal may be unstable against one.", "The hull is built from a list of measured and predicted phases of these elements, in the same method. Most of those were relaxed by a learned potential and then loosely by DFT, which in a few left the potential's cell as it was.", "In our tests the cohesive energies of 22 transition metals missed by 0.4 eV per atom on average, and a compound carries its elements' errors in proportion.", "Our list of phases has no other structure of this formula, so none was compared.", "Its gap is called direct or indirect in the zone of the magnetic cell, which is 4 times as large as the crystal's primitive cell and folds its bands.", "r²SCAN can choose the wrong magnetic order, or give one to a crystal that really has none.", "r²SCAN puts the magnetic metals Cr, Fe and Co too low in energy beside many of their compounds, so this crystal's energy above the hull may be too high."], "caution": "Some of these results are doubtful; see the notes after them.", "values": {"formation_energy_eV_per_atom": -2.364, "energy_above_hull_meV_per_atom": 39, "cohesive_energy_eV_per_atom": 5.02, "band_gap_eV": 0.73, "gap_is_direct": true, "least_direct_gap_eV": 0.73, "density_g_per_cm3": 5.17, "volume_Å3_per_atom": 18.0, "magnetic_order": "antiferromagnetic", "kind_of_order_is_decided_in_this_method": true, "net_moment_μB_per_formula_unit": 0.0, "dimensions_of_bonding": 3, "is_polar": false, "nearest_neighbours_Å": {"Fe–O": 2.05, "Ba–F": 2.61, "Fe–S": 2.63}, "neighbours": {"Ba": "4 F at 2.61 Å, 1 O at 3.19 Å and 4 S at 3.29 Å", "Fe": "2 O at 2.05 Å (180° apart), 4 S at 2.63 Å and 4 Fe at 2.90 Å [FeO₂S₄ octahedron, angles 77 to 103°]", "O": "4 Fe at 2.05 Å and 2 Ba at 3.19 Å", "S": "4 Fe at 2.63 Å and 4 Ba at 3.29 Å", "F": "4 Ba at 2.61 Å"}, "shortest_distances_of_other_pairs_Å": {"Ba–Fe": 3.79}, "lowest_mixture_of_other_formulas": [{"formula": "BaF2", "space_group": "Fm-3m", "share_of_atoms": 0.333, "formation_energy_eV_per_atom": -4.183, "structure_is_from": "the Materials Project"}, {"formula": "BaFe2S3", "space_group": "Amm2", "share_of_atoms": 0.333, "formation_energy_eV_per_atom": -1.238, "structure_is_from": "the Materials Project"}, {"formula": "BaFe2O4", "space_group": "Cmc2_1", "share_of_atoms": 0.194, "formation_energy_eV_per_atom": -2.18, "structure_is_from": "the Materials Project"}, {"formula": "Ba7Fe6S14", "space_group": "C2/c", "share_of_atoms": 0.107, "formation_energy_eV_per_atom": -1.602, "structure_is_from": "the Materials Project"}, {"formula": "Fe", "share_of_atoms": 0.032}], "energy_above_that_mixture_meV_per_atom": 39}, "measured": ["Measured at an unlisted temperature: a = 4.124 Å and c = 19.088 Å (Kabbour et al., Journal of the American Chemical Society, 2008; COD 4107935). The relaxed volume is 0.2% smaller. In the measured cell, the relaxed fractional coordinates put every atom within 0.04 Å of its measured place.", "Measured: volume 18.03 Å³/atom (diffraction)."], "structure": {"cell": {"a": 4.106, "c": 19.222}, "sites": [["Ba", "4e", 0, 0, 0.1659], ["Fe", "4c", 0, 0.5, 0], ["O", "2a", 0, 0, 0], ["S", "4e", 0, 0, 0.4147], ["F", "4d", 0, 0.5, 0.25]], "relaxed_in": "r²SCAN", "before_relaxation": {"source": "a measured one from the Crystallography Open Database", "space_group": "I4/mmm", "cell": {"a": 4.124, "c": 19.088}, "sites": [["Ba", "4e", 0, 0, 0.1659], ["Fe", "4c", 0, 0.5, 0], ["O", "2a", 0, 0, 0], ["S", "4e", 0, 0, 0.4129], ["F", "4d", 0, 0.5, 0.25]]}}, "notes_on_the_results": {"notes": ["Through its 1 O, 4 S and 4 F, Ba shares faces with 4 Ba and 4 Fe, edges with 4 Ba, and corners with 5 Ba and 8 Fe. Through its 2 O and 4 S, Fe shares faces with 4 Ba and 4 Fe, edges with 2 Fe, and corners with 8 Ba and 2 Fe (Fe–O–Fe 180°).", "The formation energy is relative to bcc Ba, ferromagnetic bcc Fe, O₂ molecules, orthorhombic S₈ and F₂ molecules.", "The relaxed crystal is itself among the listed phases, one from the Materials Project, and the Materials Project or the COD lists a sample in its space group.", "Without a U, the gap in r²SCAN of a compound with moments on an open d shell can be several times too narrow."]}, "run_times": {"relaxation_and_ground_state": ["r²SCAN single point, 2 runs (9 atoms, spin-polarised): 28 s (64 k-points) and 38 s (392 k-points, light settings) on 4 vCPUs.", "r²SCAN relaxation (9 atoms, 243 k-points, spin-polarised, 6 steps): 10 s on 16 vCPUs (AMD EPYC).", "r²SCAN single point, 4 runs (9 atoms): from 12 s (256 k-points, light settings) to 25 s (576 k-points, spin-polarised) on 4 vCPUs, summing to 67 s.", "r²SCAN single point, 8 runs (spin-polarised): from 7 s (18 atoms, 128 k-points, light settings) to 52 s (36 atoms, 98 k-points) on 16 vCPUs, summing to 2.5 min.", "r²SCAN single point with band energies, 2 runs (36 atoms, 98 k-points, spin-polarised): 64 s (bands at 23 k-points) and 83 s (bands at 80 k-points) on 16 vCPUs (AMD EPYC).", "Together these used 91 vCPU-minutes."]}}